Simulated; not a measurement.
{"formula": "BaGd2Si3O10", "space_group": "P2_1/m", "property": "altermagnetism and spin splitting", "method": {"name": "r²SCAN", "program": "dft", "known_error": "Its classing of a given order agreed with a second analysis for all 137 antiferromagnets in our tests, so it is as sure as the calculated order and structure."}, "notes": ["The remaining notes are on the crystal's structure and ground state.", "The gap in r²SCAN is typically 20 to 30% too narrow, by our tests.", "r²SCAN can choose the wrong magnetic order, or give one to a crystal that really has none."], "structure": {"cell": {"a": 5.451, "b": 12.248, "c": 6.94, "beta": 106.4}, "sites": [["Ba", "2e", 0.2361, 0.25, 0.4841], ["Gd", "4f", 0.1612, 0.5976, 0.1872], ["Si", "2e", 0.4148, 0.25, 0.0113], ["Si", "4f", 0.3047, 0.5638, 0.7146], ["O", "2e", 0.1243, 0.25, 0.8662], ["O", "2e", 0.6207, 0.25, 0.8839], ["O", "4f", 0.1027, 0.5538, 0.8492], ["O", "4f", 0.1684, 0.626, 0.5073], ["O", "4f", 0.4253, 0.0531, 0.6878], ["O", "4f", 0.4505, 0.1428, 0.1593]], "relaxed_in": "r²SCAN", "starting_structure": "a measured one from the Crystallography Open Database"}, "values": {"is_altermagnet": false, "largest_spin_moment_within_a_sphere_μB": 6.84, "best_other_order_less_best_altermagnet_meV_per_magnetic_atom": -1.1}, "ground_state": {"method": "r²SCAN", "program": "dft", "energy_above_hull_meV_per_atom": 4, "magnetic_order": "antiferromagnetic"}, "notes_on_the_results": {"notes": ["In the calculated order, spins are opposed in all of the Gd–Gd pairs at 3.60 Å and in all at 3.73 Å. The real crystal's pattern can be another.", "It isn't an altermagnet, since an inversion takes one spin's atoms to the other's, which makes the two spins' bands the same at every k-point. Of the orders that were searched, the best altermagnet lies 1.1 meV per Gd higher. That compares the best order of each sort on the structure and k-points of the search's rougher runs, and so leaves out what each gains by relaxing."]}}